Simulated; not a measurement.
{"material": "amorphous SiO₂/largely crystalline HfO₂ with an oxide layer of Cs", "family": "dipole layers between amorphous silica and largely crystalline hafnia", "design": {"dopant": "Cs", "codopant": null, "share": 50}, "added_cations_1e14_per_cm2": {"Cs": 7.26}, "method": "Learned potentials made this structure. NEP89 quenched the two films, and PET-MAD relaxed them, and then, with every mass set to 25 u, melted the middle of the stack at 5000 K, held it at 3200 K for 4.5 ps, cooled it to 1400 K in 9 ps and then to 100 K, and relaxed it. r²SCAN at 500 eV (PAW, Γ point, dipole correction) then relaxed it for up to 12 steps, towards 0.12 eV/Å. Atoms tagged 0 stayed where the potentials put them, and those tagged 2 moved as one body. The undoped stacks' and crystalline oxides' values were calculated beforehand in the DFT code, with the same PAW files. A threshold shift is the vacuum step of a blank, which is the same stack with a layer of HfO₂, less this stack's.", "check_against_measurements": "This method missed its check: for six elements, differences between mean shifts were 0.32 V off, where 0.25 was allowed and predicting no change gives 0.44. That supports a large change's direction, and not its size. The other quantities are unchecked. No measured shift was compared for Cs.", "limits": "There is no silicon channel, gate metal or fixed charge, and the layer was put at the interface by hand. The potentials have no explicit long-range electrostatics. PET-MAD's energies favour large dipoles more than r²SCAN's do, so it probably exaggerates differences between layers. The slab's free faces can set its gap. The melt's height is fixed by an assumed volume for each oxide, which the added thickness mostly repeats.", "note": "This is one small glass. Its step scatters from glass to glass by 0.6 to 1.2 V, depending on the layer, so only the mean of many is a prediction. A state's shares are as the DFT code divides it among the atoms, and another division would give other shares.", "zero_of_the_shifts": "The blank only adds HfO₂ to HfO₂, which should shift nothing, yet its vacuum step lies 0.26 ± 0.05 V from that of the stack with no layer, for an unknown cause. So the zero of these shifts is unsure by about that much, and those from the blank were mostly more negative than the measured ones.", "threshold_shift_of_all_cells_V": {"mean": -2.41, "standard_error": 0.131, "cells": 118, "mean_from_the_stack_with_no_layer": -2.133}, "r2SCAN": {"vacuum_step_hafnia_less_silica_eV": 0.013, "slab_gap_eV": 3.623, "highest_filled_state_shares": {"O": 0.94, "Si": 0.0, "Hf": 0.04, "Cs": 0.01}, "lowest_empty_state_shares": {"O": 0.45, "Si": 0.07, "Hf": 0.02, "Cs": 0.46}, "threshold_shift_V": -0.78, "largest_force_left_eV_per_angstrom": 0.148, "dopants": {"Cs": {"effective_coordination_number": 4.3, "oxygen_bond_angstrom": 2.968, "share_of_its_oxygens_on_Si": 0.55, "share_of_its_oxygens_on_Hf": 0.48}}, "Si_O_Si_bridges": 47, "oxygens_on_one_Si": 3, "O_O_bonds": 0}, "structure_from_the_learned_potentials": {"cell_angstrom": [10.5, 10.5, 31.0], "elements": "O Si Si O O Si Si O O Si O O O O O O Si Si O O O O O Si O O O O O Si O O Si Si Si O O O O O Si O Si O O Si O Si O O O O O O Si Si Si O Si O Si O O O O O Si Si Si O O O O O Hf O O O O O Hf O Hf O Hf O O O O Hf O O O O O Hf O Hf Hf O Hf O O Hf Hf O O O O Hf O O Hf O O Hf Hf O Hf Hf O Hf Hf O O O Hf O O O O Hf O Hf O O Hf Hf O O O O O O O O Cs Cs O Cs Cs Cs O Cs Cs Cs", "tags": "100010010110110111110011000011111010011100101100100110011100101100100111222212212121221211222221122221211212112212211212111111212112211222111111111111111111", "positions_angstrom": [[0.731, 3.686, 10.848], [0.858, 0.258, 6.809], [0.683, 7.931, 6.461], [0.767, 7.976, 8.091], [8.352, 2.693, 11.1], [5.648, 7.048, 6.715], [1.409, 3.101, 6.874], [5.362, 8.15, 11.948], [6.904, 7.275, 5.663], [2.147, 1.383, 12.392], [0.65, 7.937, 12.6], [8.52, 2.298, 8.336], [3.235, 0.834, 13.414], [5.392, 0.385, 14.813], [2.857, 6.079, 8.18], [1.08, 0.176, 12.219], [3.956, 8.656, 11.104], [4.633, 1.55, 13.955], [9.827, 5.998, 11.489], [2.274, 9.07, 10.169], [10.346, 3.455, 6.616], [1.143, 9.414, 5.927], [1.445, 2.648, 13.158], [0.766, 6.501, 11.885], [4.306, 6.373, 6.059], [8.108, 4.556, 7.115], [7.948, 8.412, 7.748], [8.141, 2.042, 5.863], [6.945, 10.224, 11.906], [7.566, 2.545, 9.678], [7.561, 5.065, 11.907], [1.58, 6.508, 10.506], [6.729, 8.723, 11.318], [8.178, 8.204, 6.127], [5.743, 0.683, 11.253], [1.36, 10.481, 8.332], [1.685, 6.778, 5.933], [2.631, 1.986, 10.914], [6.582, 9.031, 9.739], [2.888, 8.735, 12.333], [8.206, 0.493, 6.417], [6.148, 6.028, 7.864], [8.153, 3.61, 12.482], [6.993, 0.261, 7.512], [1.352, 5.316, 12.871], [1.346, 9.157, 11.651], [1.627, 2.932, 8.461], [8.802, 3.104, 6.94], [10.472, 9.174, 10.486], [5.395, 8.51, 7.445], [6.852, 3.969, 9.366], [6.381, 1.462, 9.963], [4.016, 7.181, 10.244], [9.749, 0.4, 6.931], [2.838, 5.842, 6.586], [2.054, 3.228, 10.007], [8.325, 6.22, 11.065], [7.9, 7.677, 11.621], [6.639, 9.308, 8.18], [1.596, 1.596, 6.241], [0.652, 3.866, 12.467], [2.412, 4.269, 6.301], [4.52, 10.206, 10.758], [5.343, 1.699, 12.426], [9.667, 7.594, 5.937], [8.064, 9.692, 5.422], [2.944, 6.086, 9.758], [0.899, 9.18, 9.182], [7.376, 5.182, 8.432], [8.23, 6.097, 9.46], [9.674, 3.846, 13.056], [3.136, 4.474, 10.109], [4.636, 6.571, 23.767], [4.305, 8.321, 25.578], [3.157, 10.071, 25.152], [7.114, 4.821, 25.531], [8.874, 3.408, 20.45], [9.558, 8.324, 25.575], [7.157, 10.075, 23.572], [3.418, 2.872, 19.883], [0.493, 1.322, 24.045], [9.252, 8.244, 18.282], [5.75, 4.821, 24.053], [4.454, 1.104, 17.775], [3.16, 3.071, 25.149], [1.862, 4.827, 25.528], [3.251, 5.005, 21.375], [7.163, 6.565, 23.57], [6.044, 8.313, 21.98], [6.948, 10.14, 21.474], [4.633, 3.071, 23.759], [4.631, 10.074, 23.767], [9.884, 6.575, 23.762], [1.861, 1.322, 25.518], [9.558, 4.827, 25.578], [1.996, 9.914, 21.438], [0.571, 8.22, 21.979], [8.413, 6.572, 25.155], [5.748, 1.324, 24.056], [9.556, 1.317, 25.573], [8.411, 3.072, 25.16], [6.241, 2.785, 19.68], [1.908, 3.075, 23.565], [2.141, 3.282, 21.358], [7.101, 6.669, 21.329], [7.163, 3.072, 23.574], [3.523, 0.377, 20.844], [9.884, 3.076, 23.77], [0.962, 1.385, 21.852], [9.994, 1.538, 20.124], [9.877, 10.072, 23.757], [7.116, 8.321, 25.524], [10.128, 4.853, 19.755], [1.908, 10.069, 23.565], [1.912, 6.571, 23.565], [7.177, 2.966, 21.362], [10.094, 8.103, 20.132], [4.302, 1.326, 25.578], [7.342, 8.664, 18.688], [3.16, 6.57, 25.153], [0.954, 6.564, 19.756], [4.741, 1.455, 19.715], [2.065, 6.528, 21.522], [9.541, 1.232, 18.325], [0.713, 4.806, 21.896], [2.994, 8.19, 21.026], [0.498, 4.826, 24.051], [3.538, 8.922, 16.626], [1.864, 8.324, 25.522], [9.759, 4.859, 17.912], [0.525, 9.975, 19.998], [8.411, 10.071, 25.154], [7.114, 1.326, 25.533], [4.979, 10.115, 16.615], [8.974, 6.33, 20.719], [4.304, 4.817, 25.572], [0.497, 8.325, 24.047], [5.746, 8.323, 24.053], [6.59, 8.984, 16.892], [5.849, 1.359, 21.899], [6.386, 4.852, 21.808], [8.38, 1.078, 21.311], [0.836, 3.156, 19.79], [6.24, 10.18, 19.562], [6.545, 7.032, 19.412], [7.327, 3.076, 13.685], [4.838, 4.59, 12.512], [3.945, 6.465, 18.59], [8.269, 8.799, 20.702], [2.26, 3.089, 17.057], [9.146, 6.347, 15.724], [8.491, 0.499, 14.209], [4.343, 2.89, 14.709], [0.848, 9.963, 17.069], [7.524, 3.001, 17.169], [3.571, 7.228, 14.55]]}, "structure_after_r2SCAN": {"cell_angstrom": [10.5, 10.5, 31.0], "elements": "O Si Si O O Si Si O O Si O O O O O O Si Si O O O O O Si O O O O O Si O O Si Si Si O O O O O Si O Si O O Si O Si O O O O O O Si Si Si O Si O Si O O O O O Si Si Si O O O O O Hf O O O O O Hf O Hf O Hf O O O O Hf O O O O O Hf O Hf Hf O Hf O O Hf Hf O O O O Hf O O Hf O O Hf Hf O Hf Hf O Hf Hf O O O Hf O O O O Hf O Hf O O Hf Hf O O O O O O O O Cs Cs O Cs Cs Cs O Cs Cs Cs", "tags": "100010010110110111110011000011111010011100101100100110011100101100100111222212212121221211222221122221211212112212211212111111212112211222111111111111111111", "positions_angstrom": [[0.706, 3.704, 10.829], [0.858, 0.258, 6.809], [0.683, 7.931, 6.461], [0.767, 7.976, 8.091], [8.299, 2.676, 11.091], [5.648, 7.048, 6.715], [1.409, 3.101, 6.874], [5.361, 8.178, 11.949], [6.904, 7.275, 5.663], [2.165, 1.387, 12.372], [0.627, 7.929, 12.599], [8.52, 2.298, 8.336], [3.331, 0.903, 13.342], [5.636, 0.688, 14.526], [2.857, 6.079, 8.18], [1.123, 0.143, 12.263], [3.958, 8.65, 11.11], [4.731, 1.76, 13.725], [9.815, 6.018, 11.443], [2.267, 9.061, 10.172], [10.346, 3.455, 6.616], [1.143, 9.414, 5.927], [1.374, 2.607, 13.13], [0.75, 6.486, 11.887], [4.306, 6.373, 6.059], [8.108, 4.556, 7.115], [7.948, 8.412, 7.748], [8.141, 2.042, 5.863], [6.895, 10.289, 11.859], [7.546, 2.536, 9.657], [7.536, 5.097, 11.846], [1.595, 6.505, 10.527], [6.715, 8.768, 11.318], [8.178, 8.204, 6.127], [5.705, 0.725, 11.144], [1.36, 10.481, 8.332], [1.685, 6.778, 5.933], [2.573, 1.96, 10.872], [6.579, 9.022, 9.728], [2.887, 8.684, 12.343], [8.206, 0.493, 6.417], [6.148, 6.028, 7.864], [8.071, 3.634, 12.44], [6.993, 0.261, 7.512], [1.288, 5.292, 12.879], [1.357, 9.137, 11.657], [1.627, 2.932, 8.461], [8.802, 3.104, 6.94], [10.472, 9.193, 10.486], [5.395, 8.51, 7.445], [6.852, 3.969, 9.366], [6.386, 1.417, 9.83], [4.022, 7.188, 10.228], [9.749, 0.4, 6.931], [2.838, 5.842, 6.586], [2.039, 3.237, 10.009], [8.312, 6.262, 11.04], [7.896, 7.721, 11.61], [6.639, 9.308, 8.18], [1.596, 1.596, 6.241], [0.596, 3.843, 12.451], [2.412, 4.269, 6.301], [4.494, 10.199, 10.714], [5.289, 1.895, 12.148], [9.667, 7.594, 5.937], [8.064, 9.692, 5.422], [2.951, 6.077, 9.764], [0.899, 9.18, 9.182], [7.376, 5.182, 8.432], [8.222, 6.128, 9.434], [9.607, 3.827, 13.014], [3.138, 4.471, 10.129], [5.752, 7.467, 23.312], [5.422, 9.216, 25.123], [4.273, 10.967, 24.697], [8.23, 5.717, 25.077], [9.918, 4.304, 19.925], [10.675, 9.22, 25.12], [8.273, 10.97, 23.117], [4.484, 3.749, 19.393], [1.609, 2.217, 23.59], [10.284, 9.169, 17.81], [6.866, 5.716, 23.598], [5.187, 1.596, 17.496], [4.276, 3.966, 24.694], [2.978, 5.722, 25.073], [4.347, 5.886, 20.923], [8.279, 7.461, 23.115], [7.162, 9.209, 21.528], [8.06, 11.038, 21.044], [5.749, 3.967, 23.304], [5.748, 10.97, 23.312], [11.0, 7.47, 23.307], [2.977, 2.217, 25.063], [10.674, 5.722, 25.123], [3.08, 10.802, 21.012], [1.657, 9.111, 21.507], [9.529, 7.467, 24.7], [6.864, 2.219, 23.602], [10.672, 2.213, 25.118], [9.527, 3.968, 24.705], [7.257, 3.639, 19.178], [3.024, 3.971, 23.111], [3.252, 4.153, 20.932], [8.23, 7.572, 20.91], [8.279, 3.968, 23.119], [4.575, 1.427, 20.625], [11.0, 3.971, 23.315], [2.0, 2.282, 21.415], [11.113, 2.433, 19.716], [10.994, 10.967, 23.302], [8.233, 9.217, 25.069], [11.228, 5.758, 19.344], [3.024, 10.964, 23.11], [3.028, 7.467, 23.11], [8.234, 3.853, 20.861], [11.198, 9.016, 19.65], [5.418, 2.222, 25.123], [8.376, 9.553, 18.278], [4.276, 7.466, 24.698], [2.049, 7.477, 19.305], [5.754, 2.262, 19.291], [3.189, 7.449, 21.048], [10.783, 2.165, 17.87], [1.826, 5.703, 21.434], [4.13, 9.13, 20.676], [1.615, 5.721, 23.596], [4.437, 9.189, 16.563], [2.98, 9.219, 25.067], [10.934, 5.767, 17.462], [1.632, 10.872, 19.54], [9.527, 10.966, 24.699], [8.23, 2.221, 25.078], [5.702, 10.553, 16.392], [10.09, 7.237, 20.275], [5.42, 5.713, 25.118], [1.613, 9.221, 23.592], [6.862, 9.218, 23.598], [7.564, 9.786, 16.48], [6.958, 2.254, 21.436], [7.484, 5.75, 21.309], [9.465, 1.987, 20.829], [1.918, 4.057, 19.407], [7.3, 11.073, 19.138], [7.662, 7.884, 18.974], [7.223, 3.13, 13.634], [4.816, 5.087, 12.673], [5.488, 6.283, 18.316], [9.366, 9.698, 20.24], [2.836, 3.825, 16.745], [9.562, 7.217, 15.618], [8.748, 0.617, 13.943], [4.303, 3.094, 14.416], [1.871, 10.815, 16.5], [8.756, 3.649, 16.742], [3.019, 7.506, 15.053]]}, "run_times": ["melt and quench of 2 cells with the learned potential PET-MAD, 64 runs (156 atoms): 2,062 to 5,764 s each on 4 vCPUs (AMD EPYC, Intel Xeon).", "r²SCAN relaxation, 125 runs (156 atoms): 145 to 1,074 s each on 16 vCPUs (AMD EPYC, Intel Xeon).", "HSE06 single point, 4 runs (156 atoms): 440 to 993 s each on 16 vCPUs (AMD EPYC, Intel Xeon)."]}